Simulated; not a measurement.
{"formula": "FeS2", "space_group": "Pa-3", "property": "relaxed structure and ground state", "method": {"name": "r²SCAN", "program": "VASP 6.6.1", "in_general": "The crystal is relaxed with density functional theory in VASP, a plane-wave PAW code, using r²SCAN, a meta-GGA functional, with spin. DFT starts from a learned potential's guess (PET-MAD or PET-OMat) where that lies near the starting structure, and from the starting structure too where the guess goes far. A few collinear magnetic orders are tried wherever a moment survives, and the relaxation keeps the starting symmetry unless such an order lowers it. All this is at 0 K, for perfectly ordered crystals, without zero-point energy, spin–orbit coupling, a Hubbard U or long-range dispersion forces. VASP gives the energies, forces and stresses, and our own optimiser moves the atoms and the cell, with the stress corrected for the finite cutoff."}, "values": {"volume_Å3_per_atom": 13.15, "density_g_per_cm3": 5.05, "formation_energy_eV_per_atom": -0.507, "cohesive_energy_eV_per_atom": 4.01, "band_gap_eV": 0.91, "least_direct_gap_eV": 0.98, "magnetic_order": "none"}, "structure": {"cell": {"a": 5.403}, "sites": [["Fe", "4a", 0, 0, 0], ["S", "8c", 0.385, 0.385, 0.385]], "relaxed_in": "r²SCAN", "starting_structure": "a measured one from the Crystallography Open Database", "before_relaxation": {"space_group": "Pa-3", "cell": {"a": 5.418}, "sites": [["Fe", "4a", 0, 0, 0], ["S", "8c", 0.3848, 0.3848, 0.3848]]}}, "measured": ["Measured at 295 K: a = 5.418 Å (Zuñiga-Puelles et al., Dalton Transactions, 2019; COD 7700358). The relaxed volume is 0.8% smaller. In the measured cell, the relaxed fractional coordinates put every atom within 0.01 Å of its measured place."], "notes_on_the_results": {"notes": ["Relaxed FeS₂: space group Pa-3, 12 atoms in the primitive cell, 13.15 Å³ per atom, 5.05 g/cm³", "Neighbours: Fe has 6 S at 2.26 Å [FeS₆ octahedron, angles 86 to 94°]. S has 1 S at 2.15 Å and 3 Fe at 2.26 Å. The shortest Fe–Fe distance is 3.82 Å.", "Formation energy: −0.507 eV per atom, from ferromagnetic bcc Fe (space group Im-3m) and orthorhombic S₈ (space group Fddd).", "Cohesive energy: 4.01 eV per atom, from free atoms. The elements' own are Fe 4.66, S 2.93. These all leave out spin–orbit coupling, which usually lowers a free atom's energy more than a bound one's, and so would probably lower the crystal's cohesive energy by up to about 0.04 eV per atom.", "Magnetism: no moments. No lower state came from starting with parallel or opposed spins.", "Band gap (r²SCAN): 0.91 eV, indirect, from a point near k = (0.45, 0, 0) to Γ. The least direct gap is 0.98 eV, at Γ. Here k is in the reciprocal axes of the conventional cell."]}, "run_times": {"this_calculation": ["VASP, r²SCAN single point, 5 runs (12 atoms): from 59 s (54 k-points, light settings) to 11 min (54 k-points, spin-polarised, light settings) on 4 vCPUs (AMD EPYC), summing to 19 min.", "VASP, r²SCAN single point, 4 runs (spin-polarised, light settings): from 6.0 min (12 atoms, 128 k-points) to 79 min (24 atoms, 4×4×4 k-mesh) on 16 vCPUs, summing to 1.8 h.", "The learned potential PET-OMat, finite-difference Hessian to precondition DFT's relaxation, 4 runs: from 9 s (12 atoms) to 12 s (24 atoms) on 4 vCPUs, summing to 40 s.", "VASP, r²SCAN relaxation (12 atoms, 54 k-points, 6 steps): 7.9 min on 4 vCPUs (AMD EPYC).", "VASP, r²SCAN relaxation, 2 runs (24 atoms, 4×4×4 k-mesh, spin-polarised): 51 min (12 steps) and 77 min (20 steps) on 32 vCPUs (AMD EPYC).", "VASP, r²SCAN relaxation (24 atoms, 3×3×3 k-mesh, 2 steps): 4.7 min on 16 vCPUs (AMD EPYC).", "VASP, r²SCAN single point with band energies (12 atoms, 128 k-points, bands at 78 k-points): 9.7 min on 4 vCPUs (Intel Xeon).", "Together these used 101 vCPU-hours."]}}